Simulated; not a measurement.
{"formula": "EuSe2", "space_group": "I4/mcm", "property": "the f ion's valence, multiplet and levels, and the gap that they leave", "method": {"name": "the Hubbard-I limit, starting from the crystal as relaxed in r²SCAN+rVV10", "program": "Elk 10.2.4; Quantum ESPRESSO 7.5 for the free ion's tabulated level and orbital", "run_in": "PBEsol", "as_run": ["Hubbard-I limit, from all-electron PBEsol without spin in Elk, with Eu's 4f electrons held in its core. The model omits their mixing with the bands, and their crystal field. The count is changed on every Eu at once, so a dilute one's levels may differ."], "by_quantity": ["band gap: PBEsol with Hubbard-I f levels; probably, if the other bands' is wider than in PBEsol", "effective moment of the f ion: the free ion's multiplets, at 300 K", "valence of the f ion: Hubbard-I limit"], "in_general": "All-electron PBEsol holds the f electrons in the core. Half an electron more or fewer gives the energy to gain or lose one. The free ion's multiplets are added, scaled to the lanthanides' measured spectra and ionisation energies (NIST). Mixing, crystal field and relaxation are left out. The loss energy is within 0.4 eV of EuO's and Ce₂O₃'s measured gaps, the gain energy 1 eV under Eu₂O₃'s (arXiv:1203.6771, cond-mat/0503667). Elk gives the crystal's levels, Quantum ESPRESSO the free ion's level and orbital, and TRIQS its multiplets. Our own scripts integrate the orbital's repulsion, add these up and choose the valence.", "caveats": ["The ground state's runs didn't search the filling of the open d or f shell, so a state of lower energy, perhaps with a gap, may have been missed.", "The f level, and any gap that it sets, moves by about 0.3 eV with the size of the sphere in which the f electrons are held."]}, "notes": ["Hubbard-I limit, from all-electron PBEsol without spin in Elk, with Eu's 4f electrons held in its core. The model omits their mixing with the bands, and their crystal field. The count is changed on every Eu at once, so a dilute one's levels may differ.", "The free ion's ground multiplet is ⁸S7/2, with g = 1.99 and a saturated moment of 7.0 μB, and the next lies 3.2 eV higher. Its effective moment at 300 K is 7.9 μB."], "structure": {"cell": {"a": 6.342, "c": 7.621}, "sites": [["Eu", "4a", 0, 0, 0.25], ["Se", "8h", 0.1367, 0.6367, 0]], "relaxed_in": "r²SCAN+rVV10", "starting_structure": "a calculated one from the Alexandria database"}, "values": {"f_ion's_valence_in_the_Hubbard-I_limit": 2, "energy_to_lift_an_f_electron_into_the_empty_bands_in_the_Hubbard-I_limit_in_eV": 1.1, "energy_to_bring_an_electron_from_the_filled_bands_into_the_f_shell_in_the_Hubbard-I_limit_in_eV": null, "gap_in_the_Hubbard-I_limit_where_it_is_zero_or_a_4f_level_sets_it_in_eV": "1.1 (probably, if the other bands' is wider than in PBEsol)", "PBEsol_gap_of_the_bands_other_than_f_at_the_valence_in_the_Hubbard-I_limit_in_eV": 0.4, "free_f_ion's_effective_moment_at_300_K_in_μB": 7.9}, "notes_on_the_results": {"notes": ["Eu is divalent here, with seven 4f electrons. For each Eu, it would cost 1.1 eV to lift one into the empty bands. The cost of adding one to a divalent ion is too high to be calculated.", "With divalent Eu, the other bands have a gap of 0.4 eV, which PBEsol usually makes 1 to 2 eV too small. Since the other bands' true gap is wider, the smallest is probably that from 4f to the empty bands, here 1.1 eV."], "on_the_method": {"caveats": ["Since the other bands' true gap is wider, the smallest is probably that from 4f to the empty bands, here 1.1 eV."]}}, "run_times": {"this_calculation": ["Elk, PBEsol all-electron ground state with f electrons in the core, 2 runs (6 atoms): 28 to 30 s each on 16 vCPUs (AMD EPYC)."]}}